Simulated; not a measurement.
{"formula": "Li2CePmSe4", "space_group": "P2/m", "property": "band gap", "method": {"name": "HSE06, without phonons or spin–orbit coupling", "program": "our DFT code", "known_error": "We have no test on such magnets, and in our tests on 44 magnetic insulators of 3d metals HSE06 missed the measured gap by 0.7 eV on average."}, "notes": ["Whether the gap is direct is judged in the zone of the magnetic cell, which is twice as large as the crystal's primitive cell and folds its bands.", "Real 4f levels can lie within the gap, and absorb light below it.", "The remaining notes are on the crystal's structure and ground state.", "Pm is calculated as trivalent, with its 4f electrons held in the core, so their moment and levels are left out. Its PAW file is pslibrary's, regenerated with an added f projector that was set by agreement with VASP.", "r²SCAN leaves the 4f electron of trivalent Ce at the Fermi level, which can make an insulator a metal. A partly filled 4f shell has several states in r²SCAN, and a calculation can end in one that is up to 0.1 eV per atom above the lowest.", "r²SCAN can choose the wrong magnetic order, or give one to a crystal that really has none."], "caution": "The crystal's structure or ground state is in some doubt; see the notes after the results.", "structure": {"cell": {"a": 6.956, "b": 4.21, "c": 7.294, "beta": 110.43}, "sites": [["Li", "1a", 0, 0, 0], ["Li", "1f", 0, 0.5, 0.5], ["Ce", "1e", 0.5, 0.5, 0], ["Pm", "1g", 0.5, 0, 0.5], ["Se", "2m", 0.2422, 0, 0.7443], ["Se", "2n", 0.2433, 0.5, 0.2507]], "relaxed_in": "r²SCAN", "starting_structure": "a calculated one from the Alexandria database"}, "values": {"band_gap_eV": 2.32, "gap_type": "indirect, but nearly direct", "least_direct_gap_eV": 2.34}, "ground_state": {"method": "r²SCAN", "program": "our DFT code", "energy_above_hull_meV_per_atom": 0, "band_gap_eV": 0.72, "magnetic_order_without_the_4f_moments_of_Pm": "antiferromagnetic", "kind_of_order_is_decided_in_this_method": false}, "notes_on_the_results": {"notes": ["The remaining notes are on the crystal's structure and ground state.", "The magnetic order is undecided, since the lowest states are too close to rank with confidence.", "The gap depends on the order: in r²SCAN and on the same k-points, another state, with a net moment of 1.0 μB per formula unit, has a gap that is 0.07 eV narrower."]}, "run_times": {"this_property": ["Our DFT code, HSE06 single point with band energies (16 atoms, 20 k-points, bands at 6 k-points, spin-polarised): 13 min on 16 vCPUs (Intel Xeon)."]}}